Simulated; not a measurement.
{"formula": "Rb2Ag2ThTe4", "space_group": "C2/m", "property": "effective masses", "method": {"name": "r²SCAN+rVV10 without spin–orbit coupling or phonons, as the bare bands' conductivity masses, averaged over each edge's carriers at 300 K", "program": "The DFT code and BoltzTraP2 26.3.1", "known_error": "We have no test on the bands of thorium, whose masses depend strongly on the functional."}, "notes": ["A carrier's mass is the harmonic mean over directions.", "The distance to the next band is the least at one k-point, among the states within 0.1 eV of the edge.", "In reality an actinide's 5f bands are much changed by spin–orbit coupling and by correlation, which are left out, so the figures for any edge that is made of them are only a rough guide.", "The remaining notes are on the crystal's structure and ground state.", "r²SCAN+rVV10 puts Cu's and Ag's filled d levels too high, so such a compound's gap is typically 0.6 to 1.1 eV too narrow, and can close."], "structure": {"cell": {"a": 16.466, "b": 4.545, "c": 8.642, "beta": 109.68}, "sites": [["Rb", "4i", 0.135, 0, 0.5706], ["Ag", "4i", 0.3157, 0, 0.0103], ["Th", "2a", 0, 0, 0], ["Te", "4i", 0.1981, 0, 0.1963], ["Te", "4i", 0.4853, 0, 0.2427]], "relaxed_in": "r²SCAN+rVV10", "starting_structure": "a calculated one from the Alexandria database"}, "values": {"electron_mass_mₑ": 0.64, "electron_masses_by_direction_mₑ": {"along b": 0.42, "at 2° from c": 0.51, "at 2° from the normal to the bc plane": 3.0}, "electron_density_of_states_mass_mₑ": 0.77, "effective_density_of_conduction_states_at_300_K_per_cm3": 1.7e+19, "conduction_bottom_at": "Γ", "distance_to_the_next_conduction_band_eV": 0.95, "hole_mass_mₑ": 0.66, "hole_masses_by_direction_mₑ": {"along b": 0.26, "along a": 1.4, "normal to the ab plane": 17}, "hole_density_of_states_mass_mₑ": 1.4, "effective_density_of_valence_states_at_300_K_per_cm3": 4.1e+19, "valence_top_at": "Γ", "distance_to_the_next_valence_band_eV": 0.36}, "ground_state": {"method": "r²SCAN+rVV10", "program": "dft", "energy_above_hull_meV_per_atom": 0, "magnetic_order": "none"}, "run_times": {"this_property": ["r²SCAN+rVV10 single point with band energies, 6 runs (9 atoms, 80 k-points): from 8 s (bands at 58 k-points) to 30 s (bands at 320 k-points) on 16 vCPUs, summing to 2.0 min.", "BoltzTraP2, band interpolation and Boltzmann transport (9 atoms, 3 bands, 479 irreducible k-points): 30 s on 4 vCPUs (AMD EPYC).", "Together these used 33 vCPU-minutes."]}}